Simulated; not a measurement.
{"formula": "Sr2PtCl8", "space_group": "C2/m", "property": "refractive index and optical absorption", "method": {"name": "r²SCAN+rVV10 by independent particles, moved to HSE06's gap, without excitons, local fields, phonons or spin–orbit coupling", "program": "dft", "known_error": "In our tests on 54 crystals with direct gaps over 1.2 eV, it missed the refractive index measured below the gap by 3% on average, while Abbe numbers were about a quarter too high, and absorption near the edge was often only half the measured."}, "notes": ["If p, d or f levels of Pt form a band edge, spin–orbit coupling mixes them, which can brighten a weak or forbidden transition, though not one that parity forbids, and can shrink the spread between polarisations.", "If this gap lies between the filled and the empty d levels of Pt, excitations within that shell can absorb light far below it.", "The onsets share the error of HSE06's gap. We have no test on such crystals, and in our tests on nine compounds of Pd, Pt or Ir without moments, none an oxide, fluoride or chloride, HSE06 missed the measured gap by 0.3 eV on average, either way.", "Coordinates of k are in the reciprocal axes of the conventional cell.", "The remaining notes are on the crystal's structure and ground state.", "In our tests on compounds of Rh, Ir, Pd, Pt or Au with oxygen or a halogen, the gap in r²SCAN+rVV10 was typically 30 to 50% narrower than HSE06's, which may itself be too wide."], "values": {"refractive_index_at_long_wavelengths": 1.86, "electronic_permittivity": 3.46, "refractive_index_at_589_nm": 1.93, "refractive_index_at_589_nm_by_polarisation": {"along b": 1.9, "at 8° from a": 1.91, "nearly perpendicular to the ab plane": 1.96}, "birefringence_at_long_wavelengths": 0.047, "birefringence_at_589_nm": 0.059, "abbe_number": 16, "onset_of_direct_absorption_at_1_per_μm_eV": 3.36, "onset_above_band_gap_eV": 0.4, "onset_of_direct_absorption_at_10_per_μm_eV": 3.66, "direct_absorption_at_589_nm_per_μm": 0, "efficiency_of_an_ideal_solar_cell_0.5_μm_thick_by_direct_absorption_percent": 1.9}, "structure": {"cell": {"a": 15.374, "b": 6.21, "c": 6.638, "beta": 91}, "sites": [["Sr", "4i", 0.1386, 0, 0.5213], ["Pt", "2a", 0, 0, 0], ["Cl", "4i", 0.1522, 0, 0.986], ["Cl", "4i", 0.3185, 0, 0.4703], ["Cl", "8j", 0.0072, 0.2512, 0.2559]], "relaxed_in": "r²SCAN+rVV10", "starting_structure": "a calculated one from the Alexandria database"}, "ground_state": {"method": "r²SCAN+rVV10", "program": "dft", "energy_above_hull_meV_per_atom": 79, "magnetic_order": "none"}, "notes_on_the_results": {"notes": ["Every transition is moved up by 1.05 eV, which makes the least direct gap 3.01 eV, as in HSE06. The band gap in HSE06 is 2.96 eV, and without phonons nothing is absorbed between the two.", "The transition across r²SCAN+rVV10's least direct gap, at the zone-boundary point k = (0.5, 0.5, −0.5), is forbidden or nearly so: its Kane energy 2|p|²/m is under 0.01 eV. The first transition at that point whose mean Kane energy is 1 eV or more lies 2.70 eV higher.", "Direct absorption that is under 1 per μm, but can still matter in a thick piece, begins at the least direct gap of 3.01 eV.", "Some polarisation reaches 1 per μm at 3.33 eV, and at 3.49 eV all of them do, a spread of 0.16 eV. The first polarisation lies at 15° from c and the last at 24° from a, 80° apart.", "Up to 10 eV, the mean ε₂, smoothed by 0.1 eV, has peaks of 2.7 at 4.5 eV, 2.6 at 5.2 eV, 4.5 at 6.6 eV and 3.9 at 9.2 eV.", "Sunlight (AM1.5G) offers 2.1 mA/cm² above the band gap of 2.96 eV, of which a film 500 nm thick on a mirror, with no reflection at its front, absorbs 0.8 by direct transitions. With only the radiative loss of a perfect absorber with that gap, a film's efficiency would be 1.9%."]}, "run_times": {"this_property": ["HSE06 single point with band energies (11 atoms, 36 k-points, bands at 3 k-points): 25 s on 16 vCPUs (Intel Xeon).", "r²SCAN+rVV10 single point with independent-particle optics (11 atoms, 60 k-points, 119 bands, k·p interpolation between the k-points): 55 s on 4 vCPUs (Intel Xeon).", "r²SCAN+rVV10 single point with independent-particle optics (11 atoms, 60 k-points, 1 k-point for the optics, 36 empty bands): 31 s on 4 vCPUs (Intel Xeon).", "Together these used 12 vCPU-minutes."]}}